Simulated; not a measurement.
{"formula": "Sr2B5O9(OH)·H2O", "space_group": "P1", "property": "surface energy and band edges", "of": {"face": "(1 0 2)", "terminations": ["3 H (out of 5 H), with B at 0.24 Å beneath it as cut", "H, with 2 H (out of 5 H) at 0.15 Å and B at 0.44 Å beneath it as cut"]}, "method": {"name": "r²SCAN on a slab", "program": "dft"}, "notes": ["The cut isn't flat, but goes round some atoms.", "The slab's two sides differ, so its energy and stress are their means, and any pair of numbers is in the order of the terminations.", "The slab is bare and stoichiometric. A learned potential (PET-OMat) chose its cut.", "The remaining notes are on the crystal's structure and ground state.", "The gap in r²SCAN is typically 20 to 30% too narrow, by our tests."], "caution": "Some of these results are doubtful; see the notes after them.", "values": {"mean_surface_energy_J_per_m2": null, "ionisation_energy_eV": null, "electron_affinity_eV": null}, "structure": {"cell": {"a": 6.495, "b": 6.512, "c": 11.329, "alpha": 88.33, "beta": 86.12, "gamma": 61.37}, "sites": [["Sr", "1a", 0, 0, 0], ["Sr", "1a", 0.0033, 0.813, 0.4759], ["Sr", "1a", 0.4132, 0.9532, 0.6879], ["Sr", "1a", 0.4126, 0.4544, 0.1946], ["H", "1a", 0.925, 0.6468, 0.7259], ["H", "1a", 0.9633, 0.2597, 0.2273], ["H", "1a", 0.8685, 0.2076, 0.7617], ["H", "1a", 0.8976, 0.7481, 0.2353], ["H", "1a", 0.9232, 0.9395, 0.7349], ["H", "1a", 0.9198, 1.0316, 0.233], ["B", "1a", 0.3119, 0.3432, 0.9563], ["B", "1a", 0.353, 0.1617, 0.4163], ["B", "1a", 0.4028, 0.4138, 0.7477], ["B", "1a", 0.4158, 0.9181, 0.2393], ["B", "1a", 0.4949, 0.6029, 0.9089], ["B", "1a", 0.493, 0.4109, 0.5218], ["B", "1a", 0.5301, 0.9153, 0.0144], ["B", "1a", 0.5754, 0.7247, 0.4329], ["B", "1a", 0.8715, 0.5236, 0.9949], ["B", "1a", 0.9055, 0.3313, 0.4746], ["O", "1a", 0.0163, 0.7919, 0.2487], ["O", "1a", 0.0963, 0.3571, 0.0148], ["O", "1a", 0.1381, 0.1691, 0.4789], ["O", "1a", 0.3097, 0.3139, 0.8276], ["O", "1a", 0.3185, 0.5623, 0.9772], ["O", "1a", 0.3363, 0.1367, 0.2852], ["O", "1a", 0.3727, 0.372, 0.4266], ["O", "1a", 0.3987, 0.3584, 0.6333], ["O", "1a", 0.4004, 0.881, 0.1228], ["O", "1a", 0.4413, 0.8475, 0.9156], ["O", "1a", 0.441, 0.6571, 0.5192], ["O", "1a", 0.497, 0.5499, 0.7811], ["O", "1a", 0.5033, 0.7252, 0.3109], ["O", "1a", 0.5109, 0.1457, 0.0079], ["O", "1a", 0.5511, 0.9525, 0.4603], ["O", "1a", 0.7306, 0.4449, 0.9512], ["O", "1a", 0.7499, 0.2541, 0.5118], ["O", "1a", 0.7867, 0.7529, 0.0234], ["O", "1a", 0.8305, 0.5535, 0.4344], ["O", "1a", 0.8507, 0.2111, 0.2076], ["O", "1a", 0.8512, 0.7934, 0.6846], ["O", "1a", 0.9887, 0.0471, 0.7706]], "relaxed_in": "r²SCAN", "starting_structure": "a measured one from the Crystallography Open Database", "slab": {"atoms": 210, "thickness_A": 20.7, "surface_cell": {"a": 6.51, "b": 15.58, "gamma": 87.7}}}, "ground_state": {"method": "r²SCAN", "program": "dft", "energy_above_hull_meV_per_atom": 0, "magnetic_order": "none"}, "notes_on_the_results": {"notes": ["As cut, the slab has an electric field inside, from a polar cut or from charge that passes between its sides, and it wasn't relaxed. Another termination of this face needn't have one. Such a field tilts a slab's levels, and makes its energy depend on its thickness. So its figures are unreliable, and none is given as a value.", "The cut breaks 5.9 B–O (1.46 to 1.49 Å), 3.9 Sr–O (2.57 to 2.96 Å) and 2.0 H–O (1.39 Å) bonds per nm², besides 1.0 Sr–O (3.08 Å) contacts and 1.0 H···O (2.29 Å) hydrogen bonds, for the two new faces together."], "on_the_method": {"known_error": "None applies, since it gives no value."}}, "run_times": {"this_property": ["The learned potential PET-OMat, first guess at the structure, which DFT may not use (42 atoms): 25 s on 4 vCPUs (AMD EPYC).", "The learned potential PET-OMat, screening and relaxations of candidate slabs, 7 runs: from 3.5 min (at most 128 atoms, 1 face) to 22 min (at most 128 atoms, 13 faces) on 16 vCPUs (AMD EPYC), summing to 59 min.", "r²SCAN single point, 30 runs: from 15 s (42 atoms, 40 k-points) to 13 min (210 atoms, 45 k-points, cell with vacuum) on 16 vCPUs, summing to 90 min.", "r²SCAN single point with band energies, 2 runs (42 atoms, bands at 1 k-point): 11 s (24 k-points) and 11 s (18 k-points) on 16 vCPUs (AMD EPYC).", "HSE06 single point with band energies (42 atoms, 18 k-points, bands at 2 k-points): 41 s on 16 vCPUs (Intel Xeon).", "Together these used 40 vCPU-hours.", "These runs were for 10 cuts of its faces together."]}}